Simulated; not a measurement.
{"formula": "BaSi6N8", "space_group": "Imm2", "property": "spin–orbit splittings at the band edges", "method": {"name": "r²SCAN with spin–orbit coupling", "program": "dft", "known_error": "In our tests on 11 semiconductors with no atom heavier than tellurium, r²SCAN's split-off energies were typically 5% under the measured ones (in Carrier and Wei, arXiv:cond-mat/0403409), while its gaps are usually too narrow, and its spin splittings have had only one test against measurement (Sakano et al., arXiv:1205.3005)."}, "notes": ["The bands, and so the gap, were made self-consistent with spin–orbit coupling, with no atom moved.", "Coordinates of k are in the reciprocal axes of the conventional cell.", "The remaining notes are on the crystal's structure and ground state.", "The gap in r²SCAN is typically 20 to 30% too narrow, by our tests."], "structure": {"cell": {"a": 7.938, "b": 9.357, "c": 4.841}, "sites": [["Ba", "2a", 0, 0, 0], ["Si", "4d", 0, 0.3715, 0.4835], ["Si", "8e", 0.2011, 0.3391, 0.9884], ["N", "4c", 0.2154, 0, 0.5445], ["N", "4d", 0, 0.3176, 0.1386], ["N", "8e", 0.1794, 0.2982, 0.6371]], "relaxed_in": "r²SCAN", "starting_structure": "a calculated one from the Materials Project"}, "values": {"r²SCAN_gap_without_the_coupling_eV": 3.78, "r²SCAN_gap_with_the_coupling_eV": 3.78, "valence_top_at": "zone-boundary point k = (0.5, 0, 0.5)", "conduction_bottom_at": "near k = (0, 0.99, 0.17)", "valence_spin_splitting_meV": 0, "valence_spin_splitting_coefficient_α_eV_Å": "under 0.05", "conduction_spin_splitting_meV": 0}, "ground_state": {"method": "r²SCAN", "program": "dft", "energy_above_hull_meV_per_atom": 0, "magnetic_order": "none"}, "notes_on_the_results": {"notes": ["Without the coupling, neither edge is a threefold level that lies clear of the other bands, so no split-off energy is given.", "Spins at the valence edge: the band's two branches lie within 1 meV of each other. Near the zone-boundary point k = (0.5, 0, 0.5) they have no splitting that is linear in k, or one with a coefficient under 0.05 eV Å.", "Spins at the conduction edge: the band's two branches lie within 1 meV of each other. The edge is a valley away from the k-points at which time reversal makes them meet, so it has no Rashba coefficient."]}, "run_times": {"this_property": ["r²SCAN+SOC single point with band energies (15 atoms, 45 k-points, with a search for the band edges): 59 s on 16 vCPUs (AMD EPYC)."]}}